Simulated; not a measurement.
{"series": "Al(CH3)3Cl* + TiCl3* → Al(CH3)2Cl* + Ti(CH3)Cl3*, on the clean faces of conductors", "what_changes": "the face", "about": "These values are gathered from the members' own records, and the series may have further members that aren't given here. A pair of members is compared in the methods that have both. The methods disagree on it if two put it in opposite orders, each by more than any stated margin, and it's otherwise too close to tell if one is within that margin. Signs are counted likewise. A percentage is null where the mean size is within the margin. Agreement between methods doesn't show that they're right.", "quantities": [{"quantity": "the reaction's energy, in eV", "methods_and_checks": ["Plane-wave PAW DFT. rev-vdW-DF2 made the structures and vibrations, from starts that learned potentials proposed, and r²SCAN+rVV10, optB88-vdW and RPBE are single points on those structures. optB88-vdW is close kin to rev-vdW-DF2, so their agreement shows little, and RPBE has no dispersion, so it binds large fragments too weakly. A star marks what is adsorbed. Each fragment is alone in its cell on a clean face, where a film that grows is crowded and rough. Energies are electronic, with no zero-point energy unless they say so. Against 9 binding energies of H, O and small molecules on Ru, Rh and Ir, derived from measurements, the mean absolute error was 0.33 eV (29% of the mean size) in rev-vdW-DF2, 0.49 (43%) in r²SCAN+rVV10, 0.33 (29%) in optB88-vdW and 0.29 (25%) in RPBE. In rev-vdW-DF2, all of them were too strong. RPBE's error is mostly that of NH₃ and two alkanes, which it binds too weakly or not at all. In rev-vdW-DF2, 7 differences between them of over 0.2 eV (0.61 on average) were 25% off, and 100% had the right sign. So rev-vdW-DF2 missed our pass mark (0.2 eV and 25%, with differences under 50% off and 85% right in sign). Trends between faces are barely tested. No measured case had a halogen, a precursor or a large ligand, or was on Mo or a compound. In all 26 whole reactions that were checked against tabulated enthalpies (of metal halides, carbonyls and RuO₄), all four methods put the way from the gaseous precursor to the film too far uphill, by a mean 1.6 to 1.9 eV a molecule (47% to 57% of the mean size). Their spread doesn't show this error, and how it's shared among the steps is unknown."], "members": [{"member": "Al₃Ti(110)", "note": "TiCl3* has a moment in r²SCAN+rVV10 that differs from rev-vdW-DF2's by over 2 μB, so that energy may include the slab's own magnetism. ", "rev-vdW-DF2": -0.68, "r²SCAN+rVV10": -0.59, "optB88-vdW": -0.56, "RPBE": -0.26}, {"member": "γ-TiAl(110)", "note": "TiCl3* has a moment, but r²SCAN+rVV10 would make the whole slab a magnet. So that method ran without spin, and its energy includes rev-vdW-DF2's change with spin, of -0.01 eV. TiCl3* has a moment in RPBE that differs from rev-vdW-DF2's by over 2 μB, so that energy may include the slab's own magnetism.", "rev-vdW-DF2": -0.93, "r²SCAN+rVV10": -1.1, "optB88-vdW": -0.82, "RPBE": -0.49}], "agreement": {"margin": 0.05, "all methods but RPBE": {"on_each_member's_sign": {"agree": 2, "disagree": 0}, "on_each_pair's_order": {"agree": 1, "disagree": 0}}, "all methods": {"on_each_member's_sign": {"agree": 2, "disagree": 0}, "on_each_pair's_order": {"agree": 1, "disagree": 0}}, "r²SCAN+rVV10 against rev-vdW-DF2": {"on_each_member's_sign": {"agree": 2, "disagree": 0}, "on_each_pair's_order": {"agree": 1, "disagree": 0}, "mean_difference": -0.04, "mean_absolute_difference_as_percent_of_the_mean_size": 16.1, "mean_absolute_difference_in_changes_between_members_as_percent_of_their_mean_size": 104.0}, "optB88-vdW against rev-vdW-DF2": {"on_each_member's_sign": {"agree": 2, "disagree": 0}, "on_each_pair's_order": {"agree": 1, "disagree": 0}, "mean_difference": 0.115, "mean_absolute_difference_as_percent_of_the_mean_size": 14.3, "mean_absolute_difference_in_changes_between_members_as_percent_of_their_mean_size": 4.0}, "RPBE against rev-vdW-DF2": {"on_each_member's_sign": {"agree": 2, "disagree": 0}, "on_each_pair's_order": {"agree": 1, "disagree": 0}, "mean_difference": 0.43, "mean_absolute_difference_as_percent_of_the_mean_size": 53.4, "mean_absolute_difference_in_changes_between_members_as_percent_of_their_mean_size": 8.0}}}, {"quantity": "the barrier, as the rise from the reactants to the highest of them, the top and the products, in eV", "methods_and_checks": ["Plane-wave PAW DFT. rev-vdW-DF2 made the structures and vibrations, from starts that learned potentials proposed, and r²SCAN+rVV10, optB88-vdW and RPBE are single points on those structures. optB88-vdW is close kin to rev-vdW-DF2, so their agreement shows little, and RPBE has no dispersion, so it binds large fragments too weakly. A star marks what is adsorbed. Each fragment is alone in its cell on a clean face, where a film that grows is crowded and rough. Energies are electronic, with no zero-point energy unless they say so. Against 15 barriers of small molecules on Ru, Rh, Ir and NiAl, derived from measurements (three are those of functionals that match molecular beams, one of them RPBE), the mean absolute error was 0.41 eV (46% of the mean size) in rev-vdW-DF2, 0.50 (55%) in r²SCAN+rVV10, 0.35 (39%) in optB88-vdW and 0.16 (18%) in RPBE. On average rev-vdW-DF2 put the 7 from the gas 0.56 eV (77%) too low, the 5 splittings on the surface 0.29 eV (31%) too low and the 3 recombinations 0.28 eV (22%) too high. In rev-vdW-DF2, 29 differences between them of over 0.2 eV (0.87 on average) were 58% off, and 86% had the right sign. So rev-vdW-DF2 missed our pass mark (0.2 eV and 25%, with differences under 50% off and 85% right in sign). RPBE met it. Trends between faces are barely tested. No measured case had a halogen, a precursor or a large ligand, or was on Mo or a silicide. In all 26 whole reactions that were checked against tabulated enthalpies (of metal halides, carbonyls and RuO₄), all four methods put the way from the gaseous precursor to the film too far uphill, by a mean 1.6 to 1.9 eV a molecule (47% to 57% of the mean size). Their spread doesn't show this error, and how it's shared among the steps is unknown."], "members": [{"member": "Al₃Ti(110)", "note": "On the lowest proposed path DFT couldn't converge this step's saddle, so the barrier is only an estimate, which may be too high or too low. TiCl3* has a moment in r²SCAN+rVV10 that differs from rev-vdW-DF2's by over 2 μB, so that energy may include the slab's own magnetism. ", "rev-vdW-DF2": 0.0, "r²SCAN+rVV10": 0.11, "optB88-vdW": 0.0, "RPBE": 0.08}, {"member": "γ-TiAl(110)", "note": "TiCl3* has a moment, but r²SCAN+rVV10 would make the whole slab a magnet. So that method ran without spin, and its energy includes rev-vdW-DF2's change with spin, of -0.01 eV. TiCl3* has a moment in RPBE that differs from rev-vdW-DF2's by over 2 μB, so that energy may include the slab's own magnetism. ", "rev-vdW-DF2": 0.03, "r²SCAN+rVV10": 0.03, "optB88-vdW": 0.01, "RPBE": 0.31}], "agreement": {"margin": 0.05, "all methods but RPBE": {"on_each_member's_sign": {"agree": 0, "disagree": 0, "too_close_to_tell": 2}, "on_each_pair's_order": {"agree": 0, "disagree": 0, "too_close_to_tell": 1}}, "all methods": {"on_each_member's_sign": {"agree": 0, "disagree": 0, "too_close_to_tell": 2}, "on_each_pair's_order": {"agree": 0, "disagree": 1}}, "r²SCAN+rVV10 against rev-vdW-DF2": {"on_each_member's_sign": {"agree": 0, "disagree": 0, "too_close_to_tell": 2}, "on_each_pair's_order": {"agree": 0, "disagree": 0, "too_close_to_tell": 1}, "mean_difference": 0.055, "mean_absolute_difference_as_percent_of_the_mean_size": null, "mean_absolute_difference_in_changes_between_members_as_percent_of_their_mean_size": null}, "optB88-vdW against rev-vdW-DF2": {"on_each_member's_sign": {"agree": 0, "disagree": 0, "too_close_to_tell": 2}, "on_each_pair's_order": {"agree": 0, "disagree": 0, "too_close_to_tell": 1}, "mean_difference": -0.01, "mean_absolute_difference_as_percent_of_the_mean_size": null, "mean_absolute_difference_in_changes_between_members_as_percent_of_their_mean_size": null}, "RPBE against rev-vdW-DF2": {"on_each_member's_sign": {"agree": 0, "disagree": 0, "too_close_to_tell": 2}, "on_each_pair's_order": {"agree": 0, "disagree": 0, "too_close_to_tell": 1}, "mean_difference": 0.18, "mean_absolute_difference_as_percent_of_the_mean_size": null, "mean_absolute_difference_in_changes_between_members_as_percent_of_their_mean_size": null}}}]}